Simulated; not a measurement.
{"formula": "CePt2", "space_group": "Fd-3m", "property": "orbital make-up of the electronic states", "method": {"name": "r²SCAN, with Löwdin's projections of the states", "program": "our DFT code", "known_error": "In our tests on 61 crystals, our DFT code and VASP agreed within 0.05 eV on a centre and 1 point on a share nine times in ten, but another choice of orbitals often changes a share by 10 to 60% of itself, and typically moves a centre by 0.1 eV, or by 0.3 for an early metal's d and 0.7 for a metal's p."}, "notes": ["Our DFT code projects the states on free atoms' orbitals, made orthogonal by Löwdin's method, and our own script averages over energy, so counts and shares are approximate.", "A shell's centre is the mean energy of the middle 80% of its filled states, over all its element's atoms, and its marks are the means around their 10% and 90% points. Its count includes its share of the bonds, so a formally empty shell has one too.", "Energies are from the Fermi level, and states are counted down to −12 eV, or −17 for Ce 5d. A shell may have gaps between its marks, so its centre is a mean and needn't be a level. Weight in a distant band can pull a mark far out, and the centre too.", "Densities of states are of both spins, and are converged to about 5%, except beside narrow peaks and in dips. Those at the Fermi level are averaged over about 0.1 eV, so beside a steep edge they take in its tail.", "The rest of the states lies in shells that aren't named, such as most elements' outer s, or in no orbital, as between the atoms. Most metals' empty p shells aren't projected on, so their neighbours' counts and shares take in part of that weight.", "The d shell of Ce is wide enough to take in part of the neighbours' states, so its weight in the filled states and at the Fermi level can be too high.", "These states are calculated without spin–orbit coupling, which would split Ce 4f and Pt 5d.", "The remaining notes are on the crystal's structure and ground state.", "r²SCAN leaves the 4f electron of trivalent Ce at the Fermi level, which can make an insulator a metal. A partly filled 4f shell has several states in r²SCAN, and a calculation can end in one that is up to 0.1 eV per atom above the lowest.", "r²SCAN can give a metal moments that are too large, or that the real one lacks, and can choose the wrong order."], "caution": "The crystal's structure or ground state is in some doubt; see the notes after the results.", "values": {"filled_shells": {"Ce 5d": {"electrons_per_atom": 2.2, "centre_eV": -3.27, "lower_mark_eV": -6.0, "upper_mark_eV": -0.4}, "Ce 4f": {"electrons_per_atom": 1.2, "centre_eV": -0.49, "lower_mark_eV": -2.8, "upper_mark_eV": -0.1}, "Pt 5d": {"electrons_per_atom": 8.9, "centre_eV": -3.68, "lower_mark_eV": -5.6, "upper_mark_eV": -1.7}}, "states_at_the_fermi_level_per_eV_per_atom": 0.45, "mean_states_per_eV_per_atom_in_ranges_from_the_fermi_level": {"−1.5 to 0 eV": 0.71, "−0.3 to 0 eV": 1.1, "0 to 0.3 eV": 0.58, "0 to 1.5 eV": 1.95}, "shares_at_the_fermi_level_percent": {"Ce 4f": 44, "Ce 5d": 22, "Pt 5d": 15, "the rest": 19}, "states_at_the_fermi_level_per_eV_per_atom_of_its_element": {"Ce 5d": 0.3, "Ce 4f": 0.59, "Pt 5d": 0.1}}, "structure": {"origin_choice": 2, "cell": {"a": 7.761}, "sites": [["Ce", "8a", 0.125, 0.125, 0.125], ["Pt", "16d", 0.5, 0.5, 0.5]], "relaxed_in": "r²SCAN", "starting_structure": "a calculated one from the Materials Project"}, "ground_state": {"method": "r²SCAN", "program": "our DFT code", "energy_above_hull_meV_per_atom": 0, "magnetic_order": "ferromagnetic"}, "notes_on_the_results": {"notes": ["Within 1.5 eV of the Fermi level the density of states, per eV and atom and averaged over about 0.1 eV, is highest (4.63) at the upper end of that range. Within 1.5 eV of the Fermi level it is lowest (0.35) at −1.05 eV.", "The remaining notes are on the crystal's structure and ground state.", "Spin–orbit coupling takes the ground state's density of states at the Fermi level from 0.45 to 0.65 per eV per atom. So large a change may come from a sharp peak, and is then unreliable."]}, "run_times": {"this_property": ["Our DFT code, r²SCAN single point with density of states (6 atoms, 8×8×8 k-mesh, 15×15×15 k-mesh for the density of states, spin-polarised): 25 s on 16 vCPUs (AMD EPYC)."]}}